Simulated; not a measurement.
{"material": "amorphous N₄₇Mo₃₆Si₁₇", "nominal_atomic_percent": {"Mo": 36.0, "N": 47.0, "Si": 17.0}, "how_its_cells_were_made": "The learned potential PET-MAD-S 1.6 cooled 6 melts of about 100 atoms (starting temperature 2600 to 3000 K) at 57 to 67 K/ps, with its pressure corrected to DFT's, to 45% of their starting temperature, and then to 300 K in a few ps. VASP, in r²SCAN at one k-point, without spin, then relaxed each glass's atoms and volume at 0 K. Springs keep nitrogen atoms from pairing while a cell is hot, so a real melt might lose that nitrogen as gas. So fast a quench leaves more disorder than a real glass has, and the composition may really crystallise or unmix. A quench can leave far fewer Si–N bonds than a sputtered film has.", "cell": "Number 4 of 5. One cell's values scatter about the glass's.", "atoms_in_the_cell": {"Mo": 35, "N": 46, "Si": 17}, "structure": {"method": "A learned potential's quench, relaxed in r²SCAN by VASP.", "cubic_cell_side_angstrom": 10.544, "positions_angstrom": {"Mo": [[7.43, 10.46, 3.41], [3.97, 1.19, 4.57], [3.98, 5.75, 8.26], [7.49, 9.3, 6.12], [2.8, 3.9, 4.22], [1.9, 6.04, 6.1], [4.1, 2.86, 7.09], [2.72, 5.62, 0.99], [4.48, 10.45, 7.12], [6.61, 2.53, 3.35], [3.3, 9.44, 1.31], [8.11, 8.53, 1.21], [8.04, 7.53, 4.06], [3.85, 8.46, 8.87], [10.31, 3.12, 3.95], [3.31, 0.33, 9.71], [9.9, 8.52, 6.64], [5.94, 1.62, 8.71], [8.33, 4.75, 2.72], [3.11, 2.85, 0.44], [3.38, 6.74, 3.56], [4.89, 0.96, 1.82], [5.54, 8.57, 2.53], [6.22, 1.28, 5.78], [0.51, 3.83, 1.64], [9.78, 10.53, 5.22], [6.16, 6.91, 6.73], [8.74, 5.96, 6.35], [5.93, 9.75, 0.12], [4.43, 8.78, 4.97], [0.34, 5.88, 3.73], [9.74, 6.05, 0.97], [5.14, 3.86, 9.58], [1.38, 8.64, 4.68], [5.06, 4.0, 1.84]], "N": [[8.87, 5.65, 4.45], [6.27, 2.79, 6.93], [0.91, 4.41, 5.16], [9.13, 3.97, 0.87], [0.32, 1.81, 2.46], [1.05, 2.88, 10.33], [4.49, 2.54, 3.29], [0.0, 6.5, 7.01], [6.2, 7.86, 0.83], [8.17, 6.84, 10.19], [1.01, 5.84, 1.85], [0.38, 0.09, 0.37], [2.3, 8.94, 10.08], [4.12, 10.01, 3.21], [10.36, 8.28, 8.93], [5.5, 6.9, 8.83], [2.36, 6.95, 8.06], [1.46, 0.78, 8.57], [8.08, 7.73, 7.44], [3.55, 4.96, 2.67], [9.0, 10.27, 7.25], [2.85, 1.0, 1.45], [7.92, 0.66, 5.17], [3.03, 4.62, 9.81], [6.4, 4.65, 3.42], [2.93, 7.59, 5.38], [3.03, 1.13, 6.36], [3.91, 2.28, 9.1], [7.17, 5.31, 7.24], [5.92, 5.11, 0.51], [9.19, 3.91, 6.92], [3.46, 7.54, 1.82], [0.28, 9.76, 3.25], [5.07, 10.25, 8.99], [0.47, 5.6, 9.72], [0.28, 1.78, 6.01], [8.53, 2.83, 3.64], [1.0, 9.75, 6.24], [5.26, 8.68, 6.8], [7.95, 9.51, 9.7], [8.6, 0.02, 1.75], [1.55, 3.89, 7.6], [7.21, 3.35, 9.23], [6.49, 8.91, 4.29], [9.33, 1.68, 9.37], [10.3, 8.14, 1.04]], "Si": [[7.33, 1.22, 1.17], [0.42, 1.37, 9.74], [0.25, 3.42, 6.6], [5.84, 6.17, 4.17], [8.39, 2.78, 10.38], [10.3, 0.28, 1.96], [1.43, 0.77, 6.88], [8.25, 0.43, 8.68], [1.39, 4.22, 9.26], [0.59, 9.03, 10.34], [2.05, 1.93, 2.74], [7.61, 3.73, 7.58], [0.7, 6.8, 8.56], [4.34, 5.13, 5.9], [8.59, 8.06, 9.06], [10.14, 8.18, 2.78], [6.44, 6.54, 10.29]]}}, "density": {"method": "The volume that VASP's r²SCAN gave after the learned potential's quench.", "known_error": "Against 31 measured amorphous metals it was 3% high on average, and its root-mean-square error in a change was 9%.", "g_per_cm3": 6.35}, "resistivity": {"method": "Calculated by the Kubo–Greenwood formula, in r²SCAN without spin, by our plane-wave PAW DFT code, at 500 eV on a shifted 3×3×3 mesh. The formula's delta function is broadened to a half-width of 0.1 eV at 1/e of its height. The conductivity is averaged over the axes. The structure is VASP's relaxed one, with no thermal motion, so the temperature enters only by the Fermi function. Spin–orbit coupling, localisation beyond the cell, and a real sample's impurities, voids and surfaces are left out.", "known_error": "Our check covered only alloys that are at least half metal, which this isn't. One paper's six films of Ta, W or Mo, with over half Si and N, came out at 0.4 to 1.1 of their measured values.", "at_300_k_microohm_cm": 547.0, "at_other_broadenings_microohm_cm": {"0.05 eV": 592.0, "0.2 eV": 542.0, "0.4 eV": 470.0}}, "density_of_states": {"method": "Our sums over the same levels, in r²SCAN without spin, by our plane-wave PAW DFT code, each broadened by exp(−x²/s²) with s = 0.15 eV, and counting both spins.", "known_error": "It wasn't checked against measurements. A measured Sommerfeld coefficient is larger than the bare one, by the electrons' coupling to vibrations and spins.", "at_the_fermi_level_per_ev_and_atom": 0.27}, "run_times": ["r²SCAN ground state and Kubo–Greenwood sums in our DFT code (98 atoms): 77 s on 16 vCPUs (AMD EPYC)."]}